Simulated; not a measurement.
{"formula": "Zr3Ag2", "space_group": "I4/mmm", "property": "electric field gradients and quadrupole couplings", "method": {"name": "r²SCAN", "program": "dft", "known_error": "In our tests on 74 crystals, none a known magnet or with a U, 83 quadrupole couplings lay typically 10% from the measured ones, but small ones can be far off, and in four salts with nearly degenerate d orbitals Fe's Mössbauer splittings were mostly 1.6 to 3 times too large."}, "notes": ["The gradients are for atoms at rest. Vzz is the tensor's principal value of largest size. A coupling is the size of eQVzz/h, for the isotope's tabulated quadrupole moment Q (Stone, IAEA, INDC(NDS)-0833, 2021). A site's number counts its element's sites in the structure's order.", "The gradients are those of the magnetic state, whose order, uneven filling of the orbitals or slight distortion can give a site a gradient or an asymmetry that the structure's symmetry forbids. Where it makes a site's atoms differ, the largest is given. An NQR line leaves out the hyperfine field of that order, which would split it."], "caution": "Some of these results are doubtful; see the notes after them.", "structure": {"cell": {"a": 3.174, "c": 20.599}, "sites": [["Zr", "2a", 0, 0, 0], ["Zr", "4e", 0, 0, 0.1978], ["Ag", "4e", 0, 0, 0.4021]], "relaxed_in": "r²SCAN", "starting_structure": "a calculated one from the Alexandria database"}, "values": {"sites": {"Zr1": {"Vzz_1e21_V_per_m2": 1.63, "asymmetry": 0.43, "Vzz_axis": "along c", "isotope": "91Zr", "quadrupole_coupling_size_MHz": 6.94, "highest_NQR_line_MHz": 2.01}, "Zr2": {"Vzz_1e21_V_per_m2": -0.61, "asymmetry": 0.05, "Vzz_axis": "along c", "isotope": "91Zr", "quadrupole_coupling_size_MHz": 2.59, "highest_NQR_line_MHz": 0.778}, "Ag": {"Vzz_1e21_V_per_m2": -5.26, "asymmetry": 0.02}}}, "ground_state": {"method": "r²SCAN", "program": "dft", "energy_above_hull_meV_per_atom": 62, "magnetic_order": "antiferromagnetic"}, "notes_on_the_results": {"notes": ["At Zr2, a coarser mesh of k-points changes the gradient by 11%.", "At Ag, a coarser mesh of k-points may change the gradient by up to a quarter, or by 0.04 × 10²¹ V/m² where it is small.", "The remaining notes are on the crystal's structure and ground state.", "DFT often gives a metal weak moments that the real one lacks, so this one's may not be real.", "In its magnetic order, a distortion shifts atoms by up to 0.03 Å, which is averaged out in the structure that is given."]}, "run_times": {"this_property": ["r²SCAN single point with electric field gradients, 2 runs (20 atoms, spin-polarised): 56 s (600 k-points) and 71 s (240 k-points) on 16 vCPUs (AMD EPYC)."]}}